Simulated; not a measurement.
{"formula": "Ca2Pt4GeAs3", "space_group": "P-4m2", "property": "relaxed structure and formation energy", "method": {"name": "r²SCAN", "program": "our DFT code", "known_error": "On compounds other than oxides and halides in our tests, it missed measured formation enthalpies by 0.06 eV per atom and volumes by 1.6% on average. Its competing phases and elements may have used any of our builds. Put on one zero, their energies agreed within 0.13 meV per atom in nine of ten, but about one magnetic run in fifty ended in another state."}, "notes": ["A learned potential took the relaxation's first steps, and DFT finished it. No distortion of lower symmetry was looked for, except any that an order of spins or orbitals brings, so the crystal may be unstable against one.", "The values with spin–orbit coupling rest on a further run, with no atom moved. All the others leave it out. In our tests on six compounds, our DFT code and VASP differed by 0.01 eV per atom on average in the coupling's effect on the formation energy.", "The hull is built from a list of measured and predicted phases of these elements, in the same method. Most of those were relaxed by a learned potential and then loosely by DFT, which in a few left the potential's cell as it was.", "In our tests the cohesive energies of 22 transition metals missed by 0.4 eV per atom on average, and a compound carries its elements' errors in proportion.", "The states at the Fermi level are averaged over about 0.1 eV.", "A label such as Pt1 counts that element's sites, in the structure's order.", "Our list of phases has no other structure of this formula, so none was compared."], "values": {"formation_energy_eV_per_atom": -0.783, "energy_above_hull_meV_per_atom": 123, "cohesive_energy_eV_per_atom": 4.72, "band_gap_eV": 0.0, "states_at_fermi_level_per_eV_per_atom": 0.58, "unenhanced_sommerfeld_coefficient_mJ_per_K2_per_mol_of_atoms": 1.36, "density_g_per_cm3": 10.07, "volume_Å3_per_atom": 19.1, "magnetic_order": "none", "formation_energy_with_spin_orbit_eV_per_atom": -0.765, "band_gap_with_spin_orbit_eV": 0.0, "states_at_fermi_level_with_spin_orbit_per_eV_per_atom": 0.56, "dimensions_of_bonding": 3, "is_polar": false, "nearest_neighbours_Å": {"Pt–As": 2.44, "Pt–Ge": 2.52, "Ca–As": 3.28}, "neighbours": {"Ca": "6 As (4 at 3.28 and 2 at 3.35 Å), 8 Pt (4 at 3.31 and 4 at 3.34 Å) and 2 Ge at 3.35 Å [CaAs₆ trigonal prism; 1 more As at 3.83 Å]", "Pt1 and Pt2": "4 As at 2.55 Å, 4 Pt at 3.08 Å and 4 Ca at 3.31 Å [PtAs₄ tetrahedron, angles 106 to 117°]", "Pt3": "3 As (1 at 2.44 and 2 at 2.52 Å) and 2 Ge at 2.52 Å [PtAs₃, flat, with angles of 120°]", "Ge": "4 Pt at 2.52 Å, 4 As at 3.08 Å and 4 Ca at 3.35 Å", "As1": "4 Pt at 2.52 Å, 4 Ge at 3.08 Å and 4 Ca at 3.35 Å", "As2": "5 Pt (1 at 2.44 and 4 at 2.55 Å) and 4 Ca at 3.28 Å"}, "lowest_mixture_of_other_formulas": [{"formula": "CaPtAs", "space_group": "I4_1md", "share_of_atoms": 0.346, "formation_energy_eV_per_atom": -1.153, "structure_is_from": "Alexandria"}, {"formula": "CaPt4As6", "space_group": "C2/c", "share_of_atoms": 0.339, "formation_energy_eV_per_atom": -0.748, "structure_is_by_analogy": true}, {"formula": "CaPt3Ge2", "space_group": "C2/m", "share_of_atoms": 0.277, "formation_energy_eV_per_atom": -0.8, "structure_is_from": "Alexandria"}, {"formula": "CaPt3Ge", "space_group": "P4mm", "share_of_atoms": 0.038, "formation_energy_eV_per_atom": -0.838, "structure_is_from": "our own calculations"}], "energy_above_that_mixture_meV_per_atom": 123}, "structure": {"cell": {"a": 4.352, "c": 10.083}, "sites": [["Ca", "2g", 0, 0.5, 0.2468], ["Pt", "1a", 0, 0, 0], ["Pt", "1b", 0.5, 0.5, 0], ["Pt", "2g", 0, 0.5, 0.6254], ["Ge", "1c", 0.5, 0.5, 0.5], ["As", "1d", 0, 0, 0.5], ["As", "2g", 0, 0.5, 0.8672]], "relaxed_in": "r²SCAN", "before_relaxation": {"source": "a calculated one from the Alexandria database", "space_group": "P-4m2", "cell": {"a": 4.336, "c": 10.418}, "sites": [["Ca", "2g", 0, 0.5, 0.2429], ["Pt", "1a", 0, 0, 0], ["Pt", "1b", 0.5, 0.5, 0], ["Pt", "2g", 0, 0.5, 0.6301], ["Ge", "1c", 0.5, 0.5, 0.5], ["As", "1d", 0, 0, 0.5], ["As", "2g", 0, 0.5, 0.8662]]}}, "notes_on_the_results": {"notes": ["Through its 6 As, Ca shares faces with 2 Ca, edges with 2 Ca, 9 Pt and 2 Ge, and corners with 8 Ca (Ca–As–Ca 125 to 139°), 10 Pt and 4 Ge. Through their 4 As, Pt1 and Pt2 each share edges with 4 Ca and 4 Pt, and corners with 8 Ca and 8 Pt (Pt–As–Pt 117 to 122°). Through its 3 As, Pt3 shares edges with 5 Ca and 2 Ge, and corners with 2 Ca, 10 Pt (Pt–As–Pt 105 to 122°) and 4 Ge. Through its 4 As, Ge shares edges with 4 Ca, 4 Pt and 4 Ge, and corners with 8 Ca, 8 Pt and 4 Ge (Ge–As–Ge 180°).", "The formation energy is relative to fcc Ca, fcc Pt, diamond Ge and black As (not its usual form).", "No lower state came from starting with parallel or opposed spins."]}, "run_times": {"relaxation_and_ground_state": ["The learned potential PET-MAD, first guess at the structure, which DFT may not use (10 atoms): 13 s on 4 vCPUs (AMD EPYC).", "Our DFT code, r²SCAN single point, 9 runs (10 atoms): from 15 s (192 k-points, light settings) to 33 s (192 k-points, spin-polarised, light settings) on 4 vCPUs (Intel Xeon), summing to 3.5 min.", "Our DFT code, r²SCAN single point, 3 runs (20 atoms, spin-polarised, light settings): from 33 s (98 k-points) to 88 s (128 k-points) on 16 vCPUs (Intel Xeon), summing to 2.8 min.", "Our DFT code, r²SCAN relaxation (10 atoms, 196 k-points, 5 steps): 36 s on 4 vCPUs (Intel Xeon).", "Our DFT code, r²SCAN relaxation (10 atoms, 486 k-points, 4 steps): 17 s on 16 vCPUs (Intel Xeon).", "Our DFT code, r²SCAN single point with band energies (10 atoms, 256 k-points, bands at 126 k-points): 25 s on 16 vCPUs (Intel Xeon).", "Our DFT code, r²SCAN single point with density of states (10 atoms, 147 k-points, 1,176-point k-mesh for the density of states): 30 s on 4 vCPUs (Intel Xeon).", "Our DFT code, r²SCAN+SOC single point with density of states (10 atoms, 147 k-points, 1,176-point k-mesh for the density of states): 64 s on 16 vCPUs (Intel Xeon).", "Together these used 92 vCPU-minutes."]}}